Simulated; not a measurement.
{"formula": "Sr3P6O6N8", "space_group": "P-3", "property": "core-level shift in X-ray photoemission", "of": {"line": "P 2p", "reference": "CoP, in space group 62"}, "method": {"name": "r²SCAN without spin–orbit coupling, with a core electron taken out of one atom in a supercell of 69 atoms, and the valence electrons relaxed (ΔSCF). Our own script subtracts the reference crystal's result", "program": "VASP 6.6.1, with our DFT code and pydefect 0.10.1 for a charged supercell's images", "known_error": "In our tests on 16 lines of oxides with a gap, 11 shifts were 0.4 to 1.5 eV above the measured ones, by 1.1 on average, and the others, which were Ti's and those of the narrow-gap Bi₂O₂Se, were up to 0.8 below them."}, "notes": ["The hole leaves the supercell charged. The screening part includes a correction of +0.62 eV for its periodic images, with the electrons' permittivity of 3.3 to 3.6 that our DFT code gives in r²SCAN.", "Where P is bonded to oxygen or fluorine, as here, its line is less sure than usual. In our tests on oxides, a second code's shifts differed from VASP's by 0.3 to 0.5 eV.", "Counted from the valence band's top, as the known error's measurements of such crystals are too, a shift tells as much of that top as of the atom's charge. Counted from the Fermi level, as most spectra are, the line would lie higher by up to that top's real distance from the conduction band. The top is r²SCAN's, whose error differs between kinds of state, so a small shift between two crystals with unlike tops may be the functional's.", "A positive shift is a higher binding energy than the reference's. The initial-state part is from the level's depth in the ground state, and the screening part is positive where the hole is screened less well than in the reference. Satellites, vibrations and surfaces are left out.", "The level's depth is from the crystal's own cell, and the screening part from two runs of the supercell with the same settings, with the hole and without. There the hole's atom is a species of its own, and the others may have softer PAW files.", "The reference was calculated at its measured structure.", "The remaining notes are on the crystal's structure and ground state.", "The gap in r²SCAN is typically 20 to 30% too narrow, by our tests."], "values": {"binding_energy_from_the_valence_band_top_eV": 131.53, "binding_energy_shift_eV": 2.03, "initial_state_part_eV": -0.19, "screening_part_eV": 2.23, "counted_from": "the valence band's top", "reference_counted_from": "the Fermi level"}, "structure": {"cell": {"a": 7.312, "c": 6.031}, "sites": [["Sr", "1a", 0, 0, 0], ["Sr", "2d", "1/3", "2/3", 0.1158], ["P", "6g", 0.176, 0.3982, 0.6104], ["O", "6g", 0.0739, 0.3641, 0.8387], ["N", "2d", "1/3", "2/3", 0.58], ["N", "6g", 0.0275, 0.3302, 0.3942]], "relaxed_in": "r²SCAN", "starting_structure": "a measured one from the Crystallography Open Database"}, "ground_state": {"method": "r²SCAN", "program": "our DFT code", "energy_above_hull_meV_per_atom": 0, "magnetic_order": "none"}, "run_times": {"this_property": ["Our DFT code, r²SCAN DFPT permittivity and Born charges with their ground state (23 atoms, 4×4×4 k-mesh, 4×4×4 k-mesh for the density and further k-points of its own for the field's response): 11 s on 16 vCPUs (AMD EPYC).", "pydefect, image-charge correction: 2 s on 4 vCPUs (Intel Xeon).", "Its runs, timed or not, include those on its reference."]}}